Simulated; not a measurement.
{"formula": "Pt3AuO6", "space_group": "Cmmm", "property": "relaxed structure and formation energy", "method": {"name": "r²SCAN", "program": "our DFT code", "known_error": "On oxides and halides in our tests, it missed measured formation enthalpies by 0.07 eV per atom and volumes by 1% on average. Its competing phases and elements may have used any of our builds. Put on one zero, their energies agreed within 0.13 meV per atom in nine of ten, but about one magnetic run in fifty ended in another state."}, "notes": ["A learned potential took the relaxation's first steps, and DFT finished it. No distortion of lower symmetry was looked for, except any that an order of spins or orbitals brings, so the crystal may be unstable against one.", "The values with spin–orbit coupling rest on a further run, with no atom moved and the spins started along c. All the others leave it out. In our tests on six compounds, our DFT code and VASP differed by 0.01 eV per atom on average in the coupling's effect on the formation energy.", "The hull is built from a list of measured and predicted phases of these elements, in the same method. Most of those were relaxed by a learned potential and then loosely by DFT, which in a few left the potential's cell as it was.", "In our tests the cohesive energies of 22 transition metals missed by 0.4 eV per atom on average, and a compound carries its elements' errors in proportion.", "The states at the Fermi level are averaged over about 0.1 eV.", "A label such as Pt1 counts that element's sites, in the structure's order.", "The formation energy is relative to fcc Pt, fcc Au and O₂ molecules.", "Our list of phases has no other structure of this formula, so none was compared.", "Without a U, r²SCAN can turn an insulating oxide or halide with moments into a metal.", "r²SCAN can give a metal moments that are too large, or that the real one lacks, and can choose the wrong order."], "structure": {"cell": {"a": 7.306, "b": 10.348, "c": 3.124}, "sites": [["Pt", "2a", 0, 0, 0], ["Pt", "4f", 0.25, 0.25, 0.5], ["Au", "2b", 0.5, 0, 0], ["O", "4j", 0, 0.3384, 0.5], ["O", "8p", 0.1988, 0.1314, 0]], "relaxed_in": "r²SCAN", "before_relaxation": {"source": "a calculated one from the Alexandria database", "space_group": "Cmmm", "cell": {"a": 7.394, "b": 10.414, "c": 3.2}, "sites": [["Pt", "2a", 0, 0, 0], ["Pt", "4f", 0.25, 0.25, 0.5], ["Au", "2b", 0.5, 0, 0], ["O", "4j", 0, 0.342, 0.5], ["O", "8p", 0.1999, 0.1307, 0]]}}, "values": {"formation_energy_eV_per_atom": -0.461, "energy_above_hull_meV_per_atom": 102, "cohesive_energy_eV_per_atom": 4.21, "band_gap_eV": 0.0, "states_at_fermi_level_per_eV_per_atom": 0.15, "unenhanced_sommerfeld_coefficient_mJ_per_K2_per_mol_of_atoms": 0.36, "density_g_per_cm3": 12.35, "volume_Å3_per_atom": 11.81, "magnetic_order": "ferromagnetic", "kind_of_order_is_decided_in_this_method": true, "net_moment_μB_per_formula_unit": 0.83, "formation_energy_with_spin_orbit_eV_per_atom": -0.472, "band_gap_with_spin_orbit_eV": 0.0, "states_at_fermi_level_with_spin_orbit_per_eV_per_atom": 0.15, "dimensions_of_bonding": 3, "is_polar": false, "nearest_neighbours_Å": {"Pt–O": 1.99, "Au–O": 2.29}, "neighbours": {"Pt1": "4 O at 1.99 Å [PtO₄ square, angles 86 to 94°]", "Pt2": "6 O (4 at 2.02 and 2 at 2.04 Å) [PtO₆ octahedron, angles 79 to 101°]", "Au": "8 O (4 at 2.29 and 4 at 2.59 Å)", "O1": "2 Pt at 2.04 Å (127° apart) and 2 Au at 2.29 Å", "O2": "3 Pt (1 at 1.99 and 2 at 2.02 Å) and 1 Au at 2.59 Å"}, "shortest_distances_of_other_pairs_Å": {"Pt–Pt": 3.12, "Au–Au": 3.12, "Pt–Au": 3.53}, "lowest_mixture_of_other_formulas": [{"formula": "PtO2", "space_group": "Pnnm", "share_of_atoms": 0.9, "formation_energy_eV_per_atom": -0.625, "structure_is_from": "the Materials Project"}, {"formula": "Au", "share_of_atoms": 0.1}], "energy_above_that_mixture_meV_per_atom": 102}, "notes_on_the_results": {"notes": ["Through its 4 O, Pt1 shares edges with 2 Au, and corners with 8 Pt (Pt–O–Pt 123°). Through its 6 O, Pt2 shares edges with 2 Pt and 4 Au, and corners with 6 Pt (Pt–O–Pt 123 to 127°). Through its 8 O, Au shares edges with 10 Pt and 2 Au.", "Its electrons could fill whole bands, but these overlap the next by at least 0.72 eV."]}, "run_times": {"relaxation_and_ground_state": ["The learned potential PET-MAD, first guess at the structure, which DFT may not use (10 atoms): 14 s on 4 vCPUs (AMD EPYC).", "Our DFT code, r²SCAN single point, 7 runs (10 atoms): from 6 s (256 k-points, light settings) to 18 s (384 k-points, spin-polarised, light settings) on 4 vCPUs (AMD EPYC), summing to 83 s.", "Our DFT code, r²SCAN single point, 8 runs (spin-polarised): from 6 s (10 atoms, 256 k-points, light settings) to 39 s (40 atoms, 96 k-points, light settings) on 16 vCPUs, summing to 2.2 min.", "Our DFT code, r²SCAN relaxation, 2 runs (spin-polarised): 12 s (10 atoms, 300 k-points, 6 steps) and 31 s (20 atoms, 384 k-points, 5 steps) on 16 vCPUs.", "Our DFT code, r²SCAN single point with band energies, 2 runs (10 atoms, 768 k-points, spin-polarised): 8 s (bands at 15 k-points) and 24 s (bands at 322 k-points) on 16 vCPUs (AMD EPYC).", "Our DFT code, r²SCAN single point with density of states (10 atoms, 150 k-points, 1,200-point k-mesh for the density of states, spin-polarised): 14 s on 16 vCPUs (AMD EPYC).", "Our DFT code, r²SCAN+SOC single point with density of states (10 atoms, 150 k-points, 1,200-point k-mesh for the density of states): 17 s on 16 vCPUs (AMD EPYC).", "Together these used 70 vCPU-minutes."]}}